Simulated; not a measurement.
{"formula": "Na2GaAs2", "space_group": "C2/m", "property": "electric field gradients and quadrupole couplings", "method": {"name": "r²SCAN", "program": "dft", "known_error": "In our tests on 74 crystals, 83 quadrupole couplings of various elements lay typically 10% from the measured ones, and within 25% four times in five, though small ones can be far off."}, "notes": ["The gradients are for atoms at rest. Vzz is the tensor's principal value of largest size. A coupling is the size of eQVzz/h, for the isotope's tabulated quadrupole moment Q (Stone, IAEA, INDC(NDS)-0833, 2021). A site's number counts its element's sites in the structure's order."], "caution": "Some of these results are doubtful; see the notes after them.", "values": {"sites": {"Na1": {"Vzz_1e21_V_per_m2": 0.84, "asymmetry": 0.02, "isotope": "23Na", "quadrupole_coupling_size_MHz": 2.11, "highest_NQR_line_MHz": 1.05}, "Na2": {"Vzz_1e21_V_per_m2": -1.05, "asymmetry": 0.87, "isotope": "23Na", "quadrupole_coupling_size_MHz": 2.63, "highest_NQR_line_MHz": 1.47}, "Ga": {"Vzz_1e21_V_per_m2": -1.1, "asymmetry": 0.01, "isotope": "69Ga", "quadrupole_coupling_size_MHz": 4.54, "highest_NQR_line_MHz": 2.27}, "As1": {"Vzz_1e21_V_per_m2": 8.98, "asymmetry": 0.8, "Vzz_axis": "along b", "isotope": "75As", "quadrupole_coupling_size_MHz": 67.6, "highest_NQR_line_MHz": 37.2}, "As2": {"Vzz_1e21_V_per_m2": -25.2, "asymmetry": 0.96, "Vzz_axis": "along b", "isotope": "75As", "quadrupole_coupling_size_MHz": 189, "highest_NQR_line_MHz": 108}}}, "structure": {"cell": {"a": 12.787, "b": 4.22, "c": 9.972, "beta": 120.21}, "sites": [["Na", "4i", 0.0248, 0, 0.1768], ["Na", "4i", 0.1527, 0, 0.586], ["Ga", "4i", 0.304, 0, 0.1442], ["As", "4i", 0.3279, 0, 0.9079], ["As", "4i", 0.488, 0, 0.6181]], "relaxed_in": "r²SCAN", "starting_structure": "a calculated one from the Alexandria database"}, "ground_state": {"method": "r²SCAN", "program": "dft", "energy_above_hull_meV_per_atom": 77, "magnetic_order": "none"}, "notes_on_the_results": {"notes": ["By Löwdin's projections, As1's p orbital along the axis of Vzz holds 1.20 electrons, and the two across it 1.37 each on average; As2's p orbital along the axis of Vzz holds 1.65 electrons, and the two across it 1.18 each on average. These counts move charge from anions to cations, so they compare only between sites with like neighbours, and to about 0.03 electron. In our tests such counts followed large changes of a gradient, but not always those of about 10%.", "At Na1, Na2 and Ga, a coarser mesh of k-points may change the gradient by up to a quarter, or by 0.04 × 10²¹ V/m² where it is small.", "Where the asymmetry is near 1, Vzz's sign and axis say little.", "The remaining notes are on the crystal's structure and ground state.", "The ground state's bands, in r²SCAN, touch or overlap only slightly, and that functional can close a real gap."]}, "run_times": {"this_property": ["r²SCAN single point with electric field gradients, 2 runs (10 atoms): 38 s (882 k-points) and 46 s (1,701 k-points) on 16 vCPUs (Intel Xeon).", "r²SCAN single point (10 atoms, 400 k-points): 22 s on 16 vCPUs (Intel Xeon).", "Together these used 28 vCPU-minutes."]}}